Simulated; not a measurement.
{"formula": "Pu(SO4)(TeO3)", "space_group": "P2_1/c", "property": "Bader charges", "method": {"name": "r²SCAN+rVV10, with Bader's analysis of the density", "program": "our DFT code", "known_error": "In our tests on over 100 crystals, our DFT code's and VASP's mean charges of an element differed by 0.01 e in the median, and by about 0.3 e at most, in perchlorates, where our DFT code's match a calculation with all the electrons."}, "notes": ["Sites are numbered by element in the order of the structure's list, and are given only where an element's atoms differ by 0.05 e or more.", "A Bader charge is not an oxidation state: in a salt it's usually smaller, and in an alloy it also counts how the atoms share the space.", "Our own script averages the atoms' charges, and gives any maximum of the density on a bond between two like atoms of a non-metal or metalloid to those atoms.", "The values leave out spin–orbit coupling.", "The remaining notes are on the crystal's structure and ground state.", "A partly filled 5f shell has several states in r²SCAN, and a calculation can end in one that is up to 0.1 eV per atom above the lowest, with another gap and another ranking of the magnetic orders.", "r²SCAN puts the filled 5f levels of plutonium too high and the empty ones too low, so the real gap may be much wider than r²SCAN's, as it was by 1.5 to 2 eV in our tests of three dioxides.", "r²SCAN+rVV10 can choose the wrong magnetic order, or give one to a crystal that really has none."], "caution": "The crystal's structure or ground state is in some doubt; see the notes after the results.", "values": {"mean_charges_e": {"Pu": 2.62, "Te": 2.47, "S": 4.07, "O": -1.31}, "charges_of_unlike_sites_e": {"O1": -1.22, "O2": -1.15, "O3": -1.19, "O4": -1.39, "O5": -1.39, "O6": -1.4, "O7": -1.41}, "mean_basin_volumes_Å3": {"Pu": 15.2, "Te": 17.3, "S": 3.5, "O": 13.4}}, "structure": {"cell": {"a": 7.384, "b": 13.495, "c": 5.531, "beta": 109.37}, "sites": [["Pu", "4e", 0.0821, 0.1323, 0.4119], ["Te", "4e", 0.2459, 0.6269, 0.7749], ["S", "4e", 0.3785, 0.137, 0.0992], ["O", "4e", 0.0748, 0.7221, 0.8323], ["O", "4e", 0.0835, 0.5844, 0.4568], ["O", "4e", 0.1375, 0.5419, 0.9634], ["O", "4e", 0.249, 0.2182, 0.1348], ["O", "4e", 0.3059, 0.0965, 0.8385], ["O", "4e", 0.3624, 0.0621, 0.2904], ["O", "4e", 0.4255, 0.6731, 0.3374]], "relaxed_in": "r²SCAN+rVV10", "starting_structure": "a measured one from the Crystallography Open Database"}, "ground_state": {"method": "r²SCAN+rVV10", "program": "our DFT code", "energy_above_hull_meV_per_atom": 0, "magnetic_order": "ferromagnetic", "kind_of_order_is_decided_in_this_method": false}, "notes_on_the_results": {"notes": ["The remaining notes are on the crystal's structure and ground state.", "The ground state's moments on plutonium are the spins alone, without the orbital moments that spin–orbit coupling brings. The real moments on plutonium, and their order, may be quite different, or they may vanish.", "The magnetic order is undecided, since the lowest states are too close to rank with confidence.", "The gap depends on the order: in r²SCAN+rVV10 and on the same k-points, another state, with opposed spins and no net moment, has a gap that is 0.08 eV wider."]}, "run_times": {"this_property": ["Our DFT code, r²SCAN+rVV10 single point with Bader charges (40 atoms, 90 k-points, spin-polarised): 3.4 min on 16 vCPUs (AMD EPYC)."]}}